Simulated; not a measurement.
{"formula": "RbHgPaCl6", "space_group": "P-31c", "property": "orbital make-up of the electronic states", "method": {"name": "r²SCAN+rVV10, with Löwdin's projections of the states", "program": "our DFT code", "known_error": "In our tests on 61 crystals, our DFT code and VASP agreed within 0.05 eV on a centre and 1 point on a share nine times in ten, but another choice of orbitals often changes a share by 10 to 60% of itself, and typically moves a centre by 0.1 eV, or by 0.3 for an early metal's d and 0.7 for a metal's p."}, "notes": ["Our DFT code projects the states on free atoms' orbitals, made orthogonal by Löwdin's method, and our own script averages over energy, so counts and shares are approximate.", "A shell's centre is the mean energy of the middle 80% of its filled states, over all its element's atoms, and its marks are the means around their 10% and 90% points. Its count includes its share of the bonds, so a formally empty shell has one too.", "Energies are from the valence-band top, and states are counted down to −12 eV, or −17 for Rb 4p, Hg 5d, Pa 6d and Cl 3p. A shell may have gaps between its marks, so its centre is a mean and needn't be a level. Weight in a distant band can pull a mark far out, and the centre too.", "In reality the 5f states of Pa are much changed by spin–orbit coupling and by correlation, which are left out, so their figures are only a rough guide.", "The shares of the highest filled and the lowest empty state are means over any states that are degenerate with them. Those within 0.3 eV can differ, since a flatter band nearby can outweigh that state.", "The d shell of Pa is wide enough to take in part of the neighbours' states, so its weight in the filled states can be too high.", "These states are calculated without spin–orbit coupling, which would split Hg 5d and Rb 4p.", "The remaining notes are on the crystal's structure and ground state.", "Few compounds of Pa have been made, so a missing competing phase is likelier than usual.", "Where empty 5f levels set the gap, that in r²SCAN+rVV10 can be far narrower than a hybrid functional's, and we haven't tested it against measurement.", "With spin–orbit coupling a gap in r²SCAN+rVV10 is usually too narrow, so it needn't be nearer the real one than the gap without."], "caution": "Some of these results are doubtful; see the notes after them.", "values": {"filled_shells": {"Rb 4p": {"electrons_per_atom": 6.0, "centre_eV": -10.59, "lower_mark_eV": -10.6, "upper_mark_eV": -10.6}, "Hg 5d": {"electrons_per_atom": 10.0, "centre_eV": -4.07, "lower_mark_eV": -4.3, "upper_mark_eV": -3.7}, "Pa 6d": {"electrons_per_atom": 2.5, "centre_eV": null, "lower_mark_eV": null, "upper_mark_eV": -3.5}, "Pa 5f": {"electrons_per_atom": 1.6, "centre_eV": -2.92, "lower_mark_eV": -3.3, "upper_mark_eV": -1.8}, "Cl 3p": {"electrons_per_atom": 5.3, "centre_eV": -3.17, "lower_mark_eV": -4.4, "upper_mark_eV": -2.3}}, "shares_within_0.3_eV_of_the_valence_band_top_percent": {"Cl 3p": 10, "Pa 5f": 5, "Pa 6d": 2, "the rest": 83}, "shares_within_0.3_eV_of_the_conduction_band_bottom_percent": {"Pa 5f": 95, "Cl 3p": 4, "the rest": 1}, "shares_of_the_highest_filled_state_percent": {"Cl 3p": 16, "Pa 5f": 7, "the rest": 77}, "shares_of_the_lowest_empty_state_percent": {"Pa 5f": 100}}, "structure": {"cell": {"a": 8.226, "c": 11.105}, "sites": [["Rb", "2c", "1/3", "2/3", 0.25], ["Hg", "2b", 0, 0, 0], ["Pa", "2d", "2/3", "1/3", 0.25], ["Cl", "12i", 0.0746, 0.4143, 0.6193]], "relaxed_in": "r²SCAN+rVV10", "starting_structure": "a calculated one from the Alexandria database"}, "ground_state": {"method": "r²SCAN+rVV10", "program": "our DFT code", "energy_above_hull_meV_per_atom": 105, "magnetic_order": "none"}, "notes_on_the_results": {"notes": ["Part of Pa 6d lies far down, among the s bands, which pull its lower mark down to −15.5 eV, and can pull its centre too, which comes out at −6.26 eV, so neither is given as a value.", "The highest energy at which Rb 4p holds most of the states is −10.57 eV, and the next band begins 5.90 eV above that.", "The rest of the states lies in shells that aren't named, such as most elements' outer s, or in no orbital, as between the atoms. At the valence-band top it is so large that the named shells are a poor description. Most metals' empty p shells aren't projected on, so their neighbours' counts and shares take in part of that weight.", "The remaining notes are on the crystal's structure and ground state.", "The crystal's relaxation moved far from the starting structure.", "The crystal's strongest bonds, judged by their lengths, formed layers before its relaxation, and now form a three-dimensional network."]}, "run_times": {"this_property": ["Our DFT code, r²SCAN+rVV10 single point with density of states (18 atoms, 48 k-points, 320-point k-mesh for the density of states): 43 s on 16 vCPUs (Intel Xeon)."]}}